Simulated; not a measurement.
{"material": "amorphous SiO₂/largely crystalline HfO₂ with an oxide layer of 75% Ho and 25% Ge", "family": "dipole layers between amorphous silica and largely crystalline hafnia", "design": {"dopant": "Ho", "codopant": "Ge", "share": 25}, "added_cations_1e14_per_cm2": {"Ge": 1.81, "Ho": 5.44}, "method": "Learned potentials made this structure. NEP89 quenched the two films, and PET-MAD relaxed them, and then, with every mass set to 25 u, melted the middle of the stack at 5000 K, held it at 3200 K for 4.5 ps, cooled it to 1400 K in 9 ps and then to 100 K, and relaxed it. r²SCAN in our DFT code at 500 eV (PAW, Γ point, dipole correction) then relaxed it for up to 12 steps, towards 0.12 eV/Å. Atoms tagged 0 stayed where the potentials put them, and those tagged 2 moved as one body. The undoped stacks' and crystalline oxides' values were calculated beforehand in our DFT code, with the same PAW files. A threshold shift is the vacuum step of a blank, which is the same stack with a layer of HfO₂, less this stack's. The learned potential is poor for open 4f shells, so it melted Y in place of Ho, and only the DFT relaxation tells the two apart. There Ho is trivalent, with its 4f electrons held in the core, so their levels are left out of the gap.", "check_against_measurements": "This method missed its check: for six elements, differences between mean shifts were 0.32 V off, where 0.25 was allowed and predicting no change gives 0.44. That supports a large change's direction, and not its size. The other quantities are unchecked. No measured shift was compared for Ge. No measured shift was compared for Ho.", "limits": "There is no silicon channel, gate metal or fixed charge, and the layer was put at the interface by hand. The potentials have no explicit long-range electrostatics. PET-MAD's energies favour large dipoles more than r²SCAN's do, so it probably exaggerates differences between layers. The slab's free faces can set its gap. The melt's height is fixed by an assumed volume for each oxide, which the added thickness mostly repeats.", "note": "This is one small glass. Its step scatters from glass to glass by 0.6 to 1.2 V, depending on the layer, so only the mean of many is a prediction. A state's shares are as our DFT code divides it among the atoms, and another division would give other shares.", "caution": "Some of these results are doubtful; see the notes after them.", "zero_of_the_shifts": "The blank only adds HfO₂ to HfO₂, which should shift nothing, yet its vacuum step lies 0.26 ± 0.05 V from that of the stack with no layer, for an unknown cause. So the zero of these shifts is unsure by about that much, and those from the blank were mostly more negative than the measured ones.", "threshold_shift_of_all_cells_V": {"mean": -0.332, "standard_error": 0.077, "cells": 127, "mean_from_the_stack_with_no_layer": -0.067}, "r2SCAN": {"vacuum_step_hafnia_less_silica_eV": -1.137, "slab_gap_eV": 4.505, "highest_filled_state_shares": {"O": 0.96, "Si": 0.02, "Hf": 0.01, "Ho": 0.02, "Ge": 0.0}, "lowest_empty_state_shares": {"O": 0.42, "Si": 0.01, "Hf": 0.53, "Ho": 0.04, "Ge": 0.0}, "threshold_shift_V": -0.13, "largest_force_left_eV_per_angstrom": 0.082, "dopants": {"Ge": {"effective_coordination_number": 3.98, "oxygen_bond_angstrom": 1.77, "share_of_its_oxygens_on_Si": 0.78, "share_of_its_oxygens_on_Hf": 0.22}, "Ho": {"effective_coordination_number": 5.01, "oxygen_bond_angstrom": 2.239, "share_of_its_oxygens_on_Si": 0.56, "share_of_its_oxygens_on_Hf": 0.56}}, "Si_O_Si_bridges": 38, "oxygens_on_one_Si": 20, "O_O_bonds": 0}, "structure_from_the_learned_potentials": {"cell_angstrom": [10.5, 10.5, 29.0], "elements": "O O Si O O O O O O Si Si O Si Si Si O O O Si O O O Si O O O Si Si O O Si O O O Si O Si O O Si O O O O O Si O Si O Si Si O O Si Si Si O O O O O Si O O O O Si Si O O O O Hf O O Hf Hf O O Hf O O O Hf O O O O O O O O O Hf O O O Hf Hf O O Hf O Hf O O Hf O Hf O Hf O O O Hf O Hf Hf O O O O O Hf Hf O Hf Hf Hf Hf O O O O O O Hf O O O O Hf O O O O Ho Ho Ho O Ge O O Ge O O O O O Ho Ho O O Ho O", "tags": "011110111000001011111011111000010110111000100010011000110110111011010101211221211111222112112222112221111222212121111222221121121111112211222222111111111111111111111", "positions_angstrom": [[4.499, 5.243, 7.977], [1.864, 2.399, 9.738], [7.652, 5.962, 9.897], [5.756, 6.825, 12.845], [2.323, 8.894, 11.794], [5.368, 9.921, 7.807], [8.763, 5.571, 11.006], [3.507, 0.694, 11.177], [10.138, 9.147, 12.299], [0.792, 3.009, 8.628], [7.914, 2.068, 6.353], [8.447, 5.785, 8.487], [2.76, 0.124, 5.613], [0.438, 2.083, 5.843], [8.706, 9.793, 12.826], [2.792, 8.955, 5.2], [8.713, 9.991, 14.396], [8.479, 0.635, 11.936], [2.185, 8.831, 15.066], [7.485, 8.801, 12.462], [1.078, 0.81, 11.776], [0.823, 3.657, 5.458], [3.619, 9.598, 11.042], [5.934, 1.061, 9.828], [2.745, 2.924, 12.24], [0.904, 4.85, 11.872], [4.104, 3.039, 13.201], [3.788, 9.513, 8.0], [1.086, 4.467, 7.909], [6.609, 2.054, 5.348], [2.963, 7.455, 6.03], [4.949, 8.822, 11.555], [4.731, 3.863, 5.723], [3.789, 2.391, 14.621], [4.793, 4.902, 9.558], [4.02, 1.155, 5.194], [8.139, 2.144, 12.388], [9.41, 3.177, 12.373], [6.973, 7.369, 10.404], [8.201, 5.135, 7.03], [9.337, 1.757, 5.6], [6.716, 5.608, 6.461], [9.995, 5.712, 13.851], [8.079, 3.522, 7.057], [2.84, 0.066, 7.232], [6.01, 0.874, 8.223], [6.401, 5.001, 9.74], [5.057, 2.26, 5.881], [9.622, 5.495, 6.259], [0.852, 4.848, 13.557], [5.712, 2.344, 10.843], [3.342, 8.028, 7.507], [1.396, 0.926, 5.153], [5.08, 5.308, 6.448], [1.094, 9.825, 12.444], [7.021, 8.093, 16.358], [7.493, 1.018, 7.544], [5.195, 2.119, 12.373], [2.48, 9.766, 16.358], [1.676, 6.366, 6.047], [4.682, 3.329, 10.055], [6.34, 7.954, 11.783], [10.014, 3.364, 9.604], [4.261, 6.503, 5.65], [3.387, 9.348, 9.514], [2.221, 5.546, 14.048], [0.707, 5.04, 6.397], [2.276, 1.783, 11.198], [0.707, 1.94, 7.425], [0.525, 3.518, 14.41], [5.08, 1.998, 7.494], [7.231, 2.805, 11.21], [9.058, 4.748, 22.308], [3.748, 7.79, 17.967], [5.162, 5.489, 15.722], [3.807, 2.161, 23.414], [7.307, 2.162, 23.416], [4.63, 4.601, 13.213], [5.556, 6.11, 23.789], [2.047, 9.083, 18.428], [7.425, 4.671, 13.976], [8.862, 7.515, 19.712], [9.122, 5.034, 20.09], [9.196, 9.111, 18.552], [0.303, 8.884, 22.032], [9.059, 3.306, 23.838], [3.806, 8.884, 22.029], [3.532, 5.123, 17.989], [0.53, 5.141, 18.206], [3.81, 6.162, 21.83], [5.536, 10.284, 20.219], [7.344, 4.658, 18.258], [7.301, 8.882, 22.031], [9.051, 9.996, 22.315], [7.304, 6.164, 21.83], [9.052, 0.862, 23.788], [0.329, 7.884, 18.168], [0.28, 6.458, 19.707], [5.554, 10.0, 22.318], [7.311, 3.633, 22.022], [2.056, 3.303, 23.832], [0.276, 1.256, 19.691], [5.633, 2.279, 19.497], [9.278, 3.91, 18.038], [9.228, 5.128, 16.342], [0.307, 6.164, 21.829], [5.559, 4.75, 22.307], [5.555, 0.865, 23.795], [0.303, 7.407, 23.418], [9.113, 10.33, 20.232], [3.805, 7.408, 23.418], [6.727, 7.387, 17.815], [9.051, 8.552, 23.843], [5.456, 5.055, 20.108], [2.053, 3.755, 18.663], [2.088, 7.568, 19.894], [7.204, 6.146, 19.637], [0.305, 2.16, 23.412], [2.054, 6.108, 23.785], [3.809, 3.632, 22.02], [2.055, 0.861, 23.785], [0.303, 0.913, 21.829], [3.477, 2.45, 17.902], [7.262, 1.138, 19.794], [7.301, 7.408, 23.419], [5.948, 9.312, 16.322], [9.043, 3.795, 14.776], [2.054, 9.995, 22.313], [5.477, 9.013, 18.528], [3.81, 6.408, 19.684], [7.351, 10.246, 18.325], [8.858, 2.274, 19.429], [2.062, 10.293, 20.102], [3.919, 10.358, 18.285], [3.812, 0.913, 21.831], [2.054, 8.551, 23.841], [3.852, 1.247, 19.742], [2.102, 2.325, 20.109], [7.302, 0.914, 21.832], [0.307, 3.633, 22.018], [5.552, 8.554, 23.847], [2.058, 4.747, 22.307], [9.055, 6.11, 23.787], [5.557, 3.308, 23.833], [1.245, 7.632, 15.643], [8.555, 8.677, 16.626], [3.182, 6.313, 16.039], [5.458, 3.736, 17.673], [9.673, 7.042, 15.483], [7.229, 7.117, 15.096], [6.15, 5.726, 14.281], [0.286, 10.376, 18.229], [5.517, 7.577, 19.944], [9.918, 4.279, 11.102], [3.465, 7.988, 14.504], [1.5, 9.849, 14.003], [8.769, 2.622, 16.468], [2.11, 5.051, 20.229], [5.908, 1.874, 16.577], [3.512, 6.431, 12.466], [7.667, 0.812, 15.851], [3.935, 5.872, 10.483], [0.476, 2.629, 18.164], [3.955, 1.028, 16.229], [7.866, 2.114, 13.991]]}, "structure_after_r2SCAN": {"cell_angstrom": [10.5, 10.5, 29.0], "elements": "O O Si O O O O O O Si Si O Si Si Si O O O Si O O O Si O O O Si Si O O Si O O O Si O Si O O Si O O O O O Si O Si O Si Si O O Si Si Si O O O O O Si O O O O Si Si O O O O Hf O O Hf Hf O O Hf O O O Hf O O O O O O O O O Hf O O O Hf Hf O O Hf O Hf O O Hf O Hf O Hf O O O Hf O Hf Hf O O O O O Hf Hf O Hf Hf Hf Hf O O O O O O Hf O O O O Hf O O O O Ho Ho Ho O Ge O O Ge O O O O O Ho Ho O O Ho O", "tags": "011110111000001011111011111000010110111000100010011000110110111011010101211221211111222112112222112221111222212121111222221121121111112211222222111111111111111111111", "positions_angstrom": [[4.499, 5.243, 7.977], [1.911, 2.435, 9.684], [7.661, 6.03, 9.89], [5.758, 6.905, 12.739], [2.295, 8.957, 11.753], [5.368, 9.921, 7.807], [8.778, 5.628, 10.987], [3.521, 0.747, 11.171], [10.116, 9.226, 12.244], [0.792, 3.009, 8.628], [7.914, 2.068, 6.353], [8.447, 5.785, 8.487], [2.76, 0.124, 5.613], [0.438, 2.083, 5.843], [8.697, 9.895, 12.78], [2.792, 8.955, 5.2], [8.714, 10.128, 14.342], [8.482, 0.719, 11.861], [2.172, 8.976, 14.952], [7.456, 8.919, 12.438], [1.067, 0.887, 11.68], [0.823, 3.657, 5.458], [3.602, 9.654, 11.02], [5.935, 1.089, 9.823], [2.761, 3.004, 12.157], [0.926, 4.902, 11.812], [4.115, 3.163, 13.107], [3.788, 9.513, 8.0], [1.086, 4.467, 7.909], [6.609, 2.054, 5.348], [2.963, 7.455, 6.03], [4.94, 8.877, 11.491], [4.731, 3.863, 5.723], [3.763, 2.587, 14.542], [4.775, 4.959, 9.56], [4.02, 1.155, 5.194], [8.14, 2.222, 12.322], [9.413, 3.25, 12.348], [7.037, 7.479, 10.357], [8.201, 5.135, 7.03], [9.337, 1.757, 5.6], [6.716, 5.608, 6.461], [10.024, 5.82, 13.749], [8.079, 3.522, 7.057], [2.84, 0.066, 7.232], [6.01, 0.874, 8.223], [6.37, 5.119, 9.789], [5.057, 2.26, 5.881], [9.622, 5.495, 6.259], [0.88, 4.945, 13.496], [5.725, 2.401, 10.802], [3.342, 8.028, 7.507], [1.396, 0.926, 5.153], [5.08, 5.308, 6.448], [1.069, 9.914, 12.363], [6.982, 8.214, 16.208], [7.493, 1.018, 7.544], [5.211, 2.198, 12.336], [2.463, 9.919, 16.233], [1.676, 6.366, 6.047], [4.696, 3.377, 10.017], [6.354, 8.051, 11.719], [10.022, 3.358, 9.61], [4.261, 6.503, 5.65], [3.35, 9.392, 9.5], [2.25, 5.658, 13.968], [0.707, 5.04, 6.397], [2.296, 1.841, 11.148], [0.707, 1.94, 7.425], [0.546, 3.636, 14.379], [5.08, 1.998, 7.494], [7.242, 2.881, 11.14], [9.022, 5.025, 22.138], [3.722, 7.986, 17.799], [5.123, 5.613, 15.589], [3.77, 2.438, 23.244], [7.27, 2.439, 23.246], [4.655, 4.714, 13.092], [5.519, 6.387, 23.619], [2.016, 9.306, 18.284], [7.431, 4.772, 13.863], [8.811, 7.745, 19.519], [9.09, 5.28, 19.915], [9.173, 9.338, 18.38], [0.266, 9.161, 21.862], [9.023, 3.583, 23.668], [3.77, 9.16, 21.859], [3.521, 5.316, 17.839], [0.493, 5.375, 18.036], [3.774, 6.439, 21.66], [5.525, 10.532, 20.039], [7.285, 4.835, 18.121], [7.264, 9.159, 21.861], [9.015, 10.273, 22.145], [7.268, 6.441, 21.66], [9.016, 1.139, 23.618], [0.308, 8.114, 18.015], [0.249, 6.693, 19.533], [5.518, 10.277, 22.148], [7.275, 3.91, 21.852], [2.019, 3.58, 23.662], [0.245, 1.484, 19.529], [5.603, 2.519, 19.313], [9.228, 4.122, 17.912], [9.172, 5.277, 16.197], [0.271, 6.441, 21.659], [5.523, 5.027, 22.137], [5.519, 1.142, 23.625], [0.267, 7.684, 23.248], [9.074, 10.562, 20.059], [3.769, 7.685, 23.248], [6.634, 7.526, 17.659], [9.014, 8.829, 23.673], [5.415, 5.304, 19.952], [2.011, 3.984, 18.505], [2.066, 7.816, 19.738], [7.16, 6.364, 19.463], [0.269, 2.437, 23.242], [2.018, 6.385, 23.615], [3.773, 3.909, 21.85], [2.018, 1.138, 23.615], [0.266, 1.19, 21.659], [3.433, 2.652, 17.746], [7.227, 1.373, 19.617], [7.265, 7.684, 23.249], [5.944, 9.463, 16.169], [9.034, 3.886, 14.676], [2.018, 10.272, 22.143], [5.442, 9.23, 18.354], [3.784, 6.641, 19.52], [7.346, 10.485, 18.124], [8.832, 2.513, 19.321], [2.025, 10.553, 19.939], [3.886, 10.566, 18.144], [3.776, 1.19, 21.661], [2.018, 8.828, 23.671], [3.822, 1.488, 19.576], [2.074, 2.58, 19.954], [7.266, 1.19, 21.662], [0.271, 3.91, 21.848], [5.516, 8.832, 23.677], [2.022, 5.024, 22.137], [9.019, 6.387, 23.617], [5.521, 3.585, 23.663], [1.222, 7.769, 15.494], [8.517, 8.75, 16.512], [3.178, 6.491, 15.937], [5.415, 3.926, 17.487], [9.652, 7.165, 15.349], [7.202, 7.218, 14.963], [6.144, 5.81, 14.166], [0.259, 10.609, 18.06], [5.478, 7.833, 19.791], [9.935, 4.338, 11.067], [3.459, 8.14, 14.394], [1.483, 10.013, 13.914], [8.703, 2.761, 16.381], [2.066, 5.304, 20.055], [5.841, 2.026, 16.455], [3.529, 6.539, 12.405], [7.6, 0.962, 15.768], [3.867, 5.919, 10.443], [0.433, 2.856, 18.022], [3.884, 1.232, 16.117], [7.824, 2.205, 13.914]]}, "notes_on_the_results": {"known_limit": "Where our DFT code holds a lanthanide's 4f shell in the core, it uses pslibrary's PAW files with an added f projector. That projector was set by agreement with VASP, so a repeat in VASP isn't wholly independent. "}, "run_times": ["melt and quench of 2 cells with the learned potential PET-MAD, 64 runs (165 atoms): 2,125 to 6,753 s each on 4 vCPUs (AMD EPYC, Intel Xeon).", "r²SCAN relaxation in our DFT code, 128 runs (165 atoms): 125 to 867 s each on 16 vCPUs (AMD EPYC, Intel Xeon).", "HSE06 single point in our DFT code, 4 runs (165 atoms): 452 to 1,089 s each on 16 vCPUs (AMD EPYC, Intel Xeon)."]}